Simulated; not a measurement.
{"formula": "K3PaSi2O8", "space_group": "P-3m1", "property": "relaxed structure and formation energy", "method": {"name": "r²SCAN", "program": "dft", "known_error": "On compounds of Pa to Cm in our tests, with or without rVV10, it missed over 50 measured formation enthalpies by 0.07 to 0.08 eV per atom and 147 volumes by 2.2% on average. Its competing phases and elements may have used any of our builds. Put on one zero, their energies agreed within 0.13 meV per atom in nine of ten, but about one magnetic run in fifty ended in another state."}, "notes": ["The values with spin–orbit coupling rest on a further run, with no atom moved. All the others leave it out. With Pa to Cm we haven't tested the coupling's effect on the formation energy against measurement, and it can differ much between functionals and between programs.", "The hull is built from a list of measured and predicted phases of these elements, in the same method. Most of those were relaxed by a learned potential and then loosely by DFT, which in a few left the potential's cell as it was.", "In our tests the cohesive energies of Th to Cm missed by up to 1 eV per atom.", "A label such as K1 counts that element's sites, in the structure's order.", "The formation energy is relative to bcc K, tetragonal Pa, diamond Si and O₂ molecules.", "Our list of phases has no other structure of this formula, so none was compared.", "Few compounds of Pa have been made, so a missing competing phase is likelier than usual.", "Protactinium has no stable isotope, so this crystal is radioactive.", "Where empty 5f levels set the gap, that in r²SCAN can be far narrower than a hybrid functional's, and we haven't tested it against measurement.", "With spin–orbit coupling a gap in r²SCAN is usually too narrow, so it needn't be nearer the real one than the gap without."], "structure": {"cell": {"a": 5.672, "c": 8.123}, "sites": [["K", "1a", 0, 0, 0], ["K", "2d", "1/3", "2/3", 0.2341], ["Pa", "1b", 0, 0, 0.5], ["Si", "2d", "1/3", "2/3", 0.7356], ["O", "2d", "1/3", "2/3", 0.9288], ["O", "6i", 0.1775, 0.8225, 0.6584]], "relaxed_in": "r²SCAN", "before_relaxation": {"source": "a calculated one from the Alexandria database", "space_group": "P-3m1", "cell": {"a": 5.722, "c": 8.289}, "sites": [["K", "1a", 0, 0, 0], ["K", "2d", "1/3", "2/3", 0.2262], ["Pa", "1b", 0, 0, 0.5], ["Si", "2d", "1/3", "2/3", 0.7313], ["O", "2d", "1/3", "2/3", 0.923], ["O", "6i", 0.1771, 0.8229, 0.6557]]}}, "values": {"formation_energy_eV_per_atom": -2.924, "energy_above_hull_meV_per_atom": 39, "cohesive_energy_eV_per_atom": 5.85, "band_gap_eV": 2.76, "gap_is_direct": true, "least_direct_gap_eV": 2.76, "density_g_per_cm3": 3.91, "volume_Å3_per_atom": 16.17, "magnetic_order": "none", "formation_energy_with_spin_orbit_eV_per_atom": -2.933, "band_gap_with_spin_orbit_eV": 2.66, "least_direct_gap_with_spin_orbit_eV": 2.66, "dimensions_of_bonding": 3, "is_polar": false, "nearest_neighbours_Å": {"Si–O": 1.57, "Pa–O": 2.17, "K–O": 2.48}, "neighbours": {"K1": "12 O (6 at 3.28 and 6 at 3.33 Å)", "K2": "7 O (1 at 2.48 and 6 at 2.97 Å) [3 more O at 3.53 Å]", "Pa": "6 O at 2.17 Å [PaO₆ octahedron]", "Si": "4 O (1 at 1.57 and 3 at 1.65 Å) [SiO₄ tetrahedron]", "O1": "1 Si at 1.57 Å and 4 K (1 at 2.48 and 3 at 3.33 Å)", "O2": "1 Si at 1.65 Å, 1 Pa at 2.17 Å and 3 K (2 at 2.97 and 1 at 3.28 Å)"}, "shortest_distances_of_other_pairs_Å": {"K–Si": 3.28, "K–K": 3.79, "Pa–Si": 3.79, "K–Pa": 3.92}, "lowest_mixture_of_other_formulas": [{"formula": "K2Si2O5", "space_group": "P2_1/c", "share_of_atoms": 0.643, "formation_energy_eV_per_atom": -2.738, "structure_is_by_analogy": true}, {"formula": "KPaO3", "space_group": "Pm-3m", "share_of_atoms": 0.357, "formation_energy_eV_per_atom": -3.368, "structure_is_from": "the Materials Project"}], "energy_above_that_mixture_meV_per_atom": 39}, "notes_on_the_results": {"notes": ["DFT reaches this structure both by itself and after a learned potential has taken the relaxation's first steps. No distortion of lower symmetry was looked for, except any that an order of spins or orbitals brings, so the crystal may be unstable against one.", "Through its 6 O, Pa shares corners with 6 Si. Through its 4 O, Si shares corners with 3 Pa. That count leaves out K.", "The K₂Si₂O₅ in the mixture lies 4 meV per atom below a measured form, which is in space group Cc (COD 2003026).", "No moments survive from a start with parallel spins.", "The band gap is direct, at Γ. The conduction bands are as low at A, to within 0.01 eV."]}, "run_times": {"relaxation_and_ground_state": ["The learned potential PET-MAD, first guess at the structure, which DFT may not use (14 atoms): 11 s on 4 vCPUs (AMD EPYC).", "r²SCAN single point, 4 runs (14 atoms): from 4 s (36 k-points) to 7 s (240 k-points) on 4 vCPUs (AMD EPYC), summing to 22 s.", "r²SCAN relaxation, 2 runs (14 atoms): 7 s (36 k-points, 6 steps) and 14 s (48 k-points, 7 steps) on 4 vCPUs.", "r²SCAN single point with band energies, 2 runs (14 atoms, 48 k-points): 4 s (bands at 7 k-points) and 6 s (bands at 39 k-points) on 4 vCPUs (AMD EPYC).", "r²SCAN+SOC single point with band energies, 2 runs (14 atoms, 36 k-points): 7 s (bands at 7 k-points) and 13 s (with a search for the band edges over many further k-points) on 16 vCPUs (Intel Xeon).", "Together these used 9.6 vCPU-minutes."]}}